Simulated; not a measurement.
{"formula": "Pt3Te4", "space_group": "R-3m", "property": "vacancy", "of": {"defect": "Te vacancy", "site": ["Te", "6c", 0, 0, 0.2949], "charge": 0}, "method": {"name": "r²SCAN+rVV10 supercell, relaxed in a fixed cell", "program": "dft", "known_error": "In 25 pure metals the vacancy's energy was 0.3 eV from the measured one on average and up to 1.1 eV off; no alloy or metallic compound was checked, and of magnetic compounds only two oxides, whose O vacancies were 0.3 and 0.9 eV too high."}, "notes": ["It is in a supercell of 49 atoms that repeats every 10.6 Å.", "In the compound the chemical potential of Te is at most its element's, and wherever it is lower, the vacancy costs less by as much.", "An element's sites are numbered in the order in which the structure lists them.", "The values leave out spin–orbit coupling."], "structure": {"cell": {"a": 3.996, "c": 35.965}, "sites": [["Pt", "3a", 0, 0, 0], ["Pt", "6c", 0, 0, 0.1464], ["Te", "6c", 0, 0, 0.2949], ["Te", "6c", 0, 0, 0.4459]], "relaxed_in": "r²SCAN+rVV10", "starting_structure": "a measured one from the Crystallography Open Database"}, "values": {"formation_energy_with_its_atom_put_in_its_element_eV": 2.19, "the_same_with_no_atom_moved_eV": 2.39, "element_as": "trigonal Te (space group P3_121)", "change_of_net_moment_muB": 0.0}, "ground_state": {"method": "r²SCAN+rVV10", "program": "dft", "energy_above_hull_meV_per_atom": 0, "magnetic_order": "none"}, "notes_on_the_results": {"notes": ["Of the sites that DFT relaxed, the cheapest is Te1.", "Relaxing moves the nearest atoms: 3 Pt by 0.05 Å outwards on average.", "A learned potential (PET-OMat) gave DFT its first guesses, and found no other low minimum by pushing the atoms around this vacancy. Also relaxed: Te2, 0.18 eV higher (its largest move is Te's 0.26 Å)."]}, "run_times": {"this_property": ["The learned potential PET-OMat, relaxations of a supercell with a vacancy (48 atoms, 2 defect positions): 27 s on 16 vCPUs (AMD EPYC).", "r²SCAN+rVV10 relaxation in a fixed cell, 3 runs (18 k-points): from 65 s (48 atoms, 4 steps) to 87 s (48 atoms, 5 steps) on 16 vCPUs (AMD EPYC), summing to 3.8 min.", "r²SCAN+rVV10 single point, 8 runs: from 28 s (7 atoms, 1,008 k-points) to 4.8 min (48 atoms, 144 k-points) on 16 vCPUs (AMD EPYC), summing to 14 min.", "r²SCAN+rVV10 single point (7 atoms, 126 k-points): 17 s on 4 vCPUs (AMD EPYC).", "Together these used 5.0 vCPU-hours.", "Its runs, timed or not, include those on the perfect crystal, but not any shared ones behind its element's energy."]}}